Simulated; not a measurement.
{"formula": "Cd2(SO4)(OH)2", "space_group": "C2/c", "property": "point defect", "of": {"defect": "N on O's site", "site": ["O", "8f", 0.1093, 0.4248, 0.4058]}, "method": {"name": "r²SCAN supercell at one k-point, searched from several starting structures in PBEsol, corrected for its size, and set against HSE06's band edges", "program": "VASP 6.6.1, with our DFT code for the band edges and the permittivity, and pydefect 0.10.1 for the correction", "known_error": "Twenty-four acceptors' levels were 0.26 eV from measured ones on average, and mostly too deep; formation energies were 0.5 eV off for Schottky and Frenkel pairs, nearly all in halides, and a like calculation of neutral oxygen vacancies was 0.8 eV off."}, "notes": ["Charges from +1 to −1 were calculated, in a supercell of 88 atoms whose images lie 10.1 Å apart. There, at one mean-value k-point, away from Γ, VASP relaxed twelve defect structures with PBEsol, and then, with r²SCAN, the best at each charge that the defect held. A relaxation stops, often at its first step in the second functional, once it is predicted to gain under 4 meV more in the first or 8 meV in the second, and that gain is counted. One that runs out of steps may have up to 50 meV left. The size correction (after Kumagai and Oba) uses a static permittivity of 7.0 to 8.1 by axis. Of three sites it is on the one that is lowest at a charge of −1, by 0.05 and 0.26 eV in PBEsol. Its other charges were started only there, and on another site its levels may differ.", "H₂, N₂ and O₂ are taken as no richer than at 1000 K and 1 bar, and all else is at 0 K.", "Each charge's spin was chosen at a k-point that splits degenerate levels, and in PBEsol unless another came close there, so a higher one may be the true one. Only the nearest neighbours are listed, so longer bonds may be left out. HSE06 often makes so wide a gap too narrow, by a few tenths of an eV or, in the widest, by over 2 eV, so levels may lie further from one edge or both than is given, and one just inside the true gap may be missed. The edges' error also passes into the formation energies of charged states, and of those with a shallow or localised carrier.", "The remaining notes are on the crystal's structure and ground state.", "The gap in r²SCAN is typically 20 to 30% too narrow, by our tests."], "structure": {"cell": {"a": 11.602, "b": 7.753, "c": 6.485, "beta": 116.74}, "sites": [["Cd", "8f", 0.2487, 0.0974, 0.1866], ["H", "8f", 0.0904, 0.1398, 0.6931], ["S", "4e", 0, 0.3132, 0.25], ["O", "8f", 0.0417, 0.2056, 0.108], ["O", "8f", 0.1093, 0.4248, 0.4058], ["O", "8f", 0.1816, 0.1335, 0.7995]], "relaxed_in": "r²SCAN", "starting_structure": "a calculated one from the Materials Project"}, "values": {"host_band_gap_eV": 4.57, "stable_charges": [1, 0, -1], "transition_levels": [{"charges": "+1/0", "above_valence_band_eV": 0.97, "below_conduction_band_eV": 3.6}, {"charges": "0/-1", "above_valence_band_eV": 2.33, "below_conduction_band_eV": 2.24}], "formation_energy_with_fermi_level_at_valence_band_top_eV": {"+1": 2.61, "0": 3.57, "-1": 5.9}, "formation_energy_with_fermi_level_in_mid_gap_eV": 3.57, "growth_for_these_energies": {"favours_the_defect": "most", "chemical_potentials_from_elements_at_0_K_eV": {"N": -1.03, "O": -1.96}, "in_equilibrium_with": ["H₂ gas at 1000 K and 1 bar", "N₂ gas at 1000 K and 1 bar", "solid CdO from the Materials Project", "solid CdS from the Materials Project"]}, "unpaired_electrons": {"+1": 2, "0": 1, "-1": 0}, "capture_of_a_carrier": {"charge_before": -1, "captures": "hole", "zero_phonon_line_eV": 2.33, "relaxation_energy_eV": 1.13, "mean_phonon_energy_meV": 59, "huang_rhys_factor": 19.1, "classical_barrier_to_nonradiative_capture_eV": 0.32, "emission_peak_if_radiative_eV": 1.2, "emission_width_at_300_K_eV": 0.67}}, "ground_state": {"method": "r²SCAN", "program": "our DFT code", "energy_above_hull_meV_per_atom": 0, "magnetic_order": "none"}, "notes_on_the_results": {"notes": ["Aligned by the mean electrostatic potential, HSE06's valence-band top lies 0.79 eV below r²SCAN's, and its conduction-band bottom 0.43 eV above r²SCAN's, whose gap is 3.35 eV with the supercell's settings. Unless it is said below, a deep level stays put while those edges move, so its depth changes by that edge's shift.", "At a charge of −1, it has 1 S at 1.49 Å, where O had 1 S at 1.49 Å. At a charge of 0, with one unpaired electron and 72% of the atoms' spin on one N, it has 1 S at 1.58 Å, where O had 1 S at 1.49 Å. At a charge of +1, with two unpaired electrons and 61% of the atoms' spin on one N, it has 1 S at 1.63 Å, where O had 1 S at 1.49 Å.", "At a charge of −1 the defect can capture a hole from the valence-band top, which frees 2.33 eV. The atoms then move, by 3.5 amu^½ Å in mass-weighted distance, and give 1.13 eV to phonons, so the emission peaks at 1.20 eV. Of that relaxation, 0.37 eV is the correction for the cell's size, mostly for the ions' polarisation beyond it. The motion and its forces are only those within the cell. By the forces that set off that motion, the phonons' mean energy is 59 meV, and so the Huang–Rhys factor is 19. That makes the band 0.61 eV wide at half its height in the cold, and 0.67 eV at 300 K. The two states' parabolas cross 0.32 eV up, which is the classical barrier to capture without light. Any error in HSE06's gap passes into these energies. Stiff modes rule the phonons' mean energy, so the Huang–Rhys factor is a lower bound. The hole is taken from its band's edge, though by this method it first traps itself in this crystal, by 0.66 eV, which would lower the zero-phonon line by as much. In our tests in GaN, this method's emission peaks were 0.15 to 0.9 eV too low."]}, "run_times": {"this_property": ["Our DFT code, r²SCAN single point (22 atoms, 36 k-points): 15 s on 4 vCPUs (Intel Xeon).", "Our DFT code, HSE06 single point with band energies (22 atoms, 3×3×3 k-mesh, bands at 1 k-point): 52 s on 16 vCPUs (AMD EPYC).", "Our DFT code, r²SCAN single point with band energies (22 atoms, 75 k-points, bands at 4 k-points): 21 s on 4 vCPUs (Intel Xeon).", "Our DFT code, r²SCAN DFPT Γ-point phonons, permittivity and Born charges with their ground state (22 atoms, 36 k-points, further k-points of its own for the field's response): 46 s on 16 vCPUs (AMD EPYC).", "pydefect, finite-size charge corrections, 12 runs: 2 to 3 s each on 4 vCPUs, summing to 29 s.", "Its runs, timed or not, include those on the perfect crystal, and any on an element, but not those behind its hull of competing phases."]}}